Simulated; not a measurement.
{"formula": "Y5Ge3C", "space_group": "P6_3/mcm", "property": "vacancy", "of": {"defect": "Ge vacancy", "charge": 0}, "method": {"name": "r²SCAN supercell, relaxed in a fixed cell", "program": "dft", "known_error": "In 25 pure metals the vacancy's energy was 0.3 eV from the measured one on average and up to 1.1 eV off; no alloy or metallic compound was checked, and of magnetic compounds only two oxides, whose O vacancies were 0.3 and 0.9 eV too high."}, "values": {"formation_energy_with_its_atom_put_in_its_element_eV": null, "element_as": null, "change_of_net_moment_muB": null}, "structure": {"cell": {"a": 8.479, "c": 6.523}, "sites": [["Y", "4d", "1/3", "2/3", 0], ["Y", "6g", 0.2205, 0, 0.25], ["Ge", "6g", 0.5892, 0, 0.25], ["C", "2b", 0, 0, 0]], "relaxed_in": "r²SCAN", "starting_structure": "a calculated one from the Materials Project"}, "ground_state": {"method": "r²SCAN", "program": "dft", "energy_above_hull_meV_per_atom": 34, "magnetic_order": "none"}, "notes_on_the_results": {"notes": ["Its energy isn't settled. The crystal itself has a lower form, into which the defect lets it relax. With the atom put back, the supercell of 54 atoms relaxes to 5 meV per atom under the crystal, or 0.26 eV in all. There Ge has moved furthest, by 0.46 Å, and to within 0.1 Å the space group is C2/m. In a metal, so small a gain may come from the sampling of k-points. In a supercell of 54 atoms that repeats every 10.7 Å, the calculation gave 2.52 eV for the vacancy, against Ge (space group Fd-3m). The vacancy is set against the supercell relaxed without it, which lies 0.26 eV under the undistorted crystal. A lone vacancy's energy in this crystal may be very different, so nothing here counts as a value. A learned potential (PET-OMat) gave DFT its first guess."]}, "run_times": {"this_property": ["The learned potential PET-OMat, relaxations of a supercell with a vacancy (53 atoms, 1 defect position): 37 s on 16 vCPUs (AMD EPYC).", "r²SCAN relaxation in a fixed cell, 3 runs (3×3×3 k-mesh): from 45 s (53 atoms, 6 steps) to 2.0 min (54 atoms, 15 steps) on 16 vCPUs (AMD EPYC), summing to 3.6 min.", "r²SCAN single point, 4 runs: from 39 s (18 atoms, 336 k-points) to 3.2 min (53 atoms, 112 k-points) on 16 vCPUs, summing to 8.1 min.", "r²SCAN single point (18 atoms, 81 k-points): 27 s on 4 vCPUs (Intel Xeon).", "Together these used 3.3 vCPU-hours.", "Its runs, timed or not, include those on the perfect crystal, but not any shared ones behind its element's energy."]}}